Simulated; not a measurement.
{"material": "amorphous Sb₃₉As₂₂Te₃₉", "nominal_atomic_percent": {"As": 22.0, "Sb": 39.0, "Te": 39.0}, "how_its_cells_were_made": "A learned potential (a NEP) cooled 6 melts of about 100 atoms (starting temperature 1200 K) at 0.7 to 2.1 K/ps, under 0.3 GPa, and another, PET-MAD, annealed them. VASP, in r²SCAN+rVV10 without spin, then relaxed each glass's atoms and volume at 0 K. The melts were cooled under a load, which was chosen to bring six trial glasses near their measured densities. So fast a quench leaves more disorder than a real glass has, and the composition may really crystallise or unmix.", "cell": "Number 2 of 6. One cell's values scatter about the glass's.", "atoms_in_the_cell": {"As": 22, "Sb": 40, "Te": 40}, "structure": {"method": "A learned potential's quench, last relaxed in r²SCAN+rVV10 by our DFT code.", "cubic_cell_side_angstrom": 15.003, "positions_angstrom": {"As": [[10.6, 14.18, 6.16], [1.19, 14.01, 4.63], [3.97, 1.29, 5.43], [1.9, 0.5, 6.47], [4.38, 9.62, 0.44], [5.22, 5.28, 9.45], [3.31, 3.88, 12.45], [1.99, 8.35, 8.09], [12.99, 2.79, 1.14], [2.71, 9.87, 2.28], [9.15, 12.38, 5.18], [14.98, 4.36, 0.81], [2.82, 5.04, 10.36], [12.93, 13.42, 5.7], [1.77, 4.89, 6.55], [3.49, 6.6, 7.2], [5.94, 8.31, 1.81], [5.46, 11.85, 0.49], [11.85, 9.93, 6.67], [4.54, 0.65, 9.53], [14.95, 10.08, 4.46], [14.84, 7.12, 8.18]], "Sb": [[9.14, 6.88, 9.85], [9.43, 7.65, 5.54], [3.33, 11.04, 9.63], [6.84, 0.31, 0.91], [11.55, 10.39, 12.86], [0.6, 13.9, 9.24], [3.79, 6.25, 13.58], [0.38, 7.48, 12.05], [2.92, 3.59, 4.44], [11.12, 4.19, 13.05], [3.4, 13.72, 3.05], [10.06, 3.12, 0.56], [7.46, 11.29, 13.64], [0.83, 3.15, 13.46], [13.68, 8.13, 5.83], [6.67, 6.04, 13.1], [7.16, 10.31, 3.2], [12.88, 0.75, 3.0], [12.74, 1.47, 10.7], [3.27, 13.83, 8.06], [5.16, 2.37, 7.59], [1.23, 7.88, 1.12], [6.84, 13.87, 5.4], [8.89, 11.11, 7.57], [8.89, 4.05, 9.3], [13.94, 4.03, 7.97], [6.28, 12.39, 7.81], [13.37, 11.84, 7.85], [3.64, 12.58, 13.66], [8.7, 5.09, 4.44], [14.76, 14.1, 13.69], [12.05, 6.77, 3.45], [10.56, 13.98, 14.81], [3.65, 7.66, 4.73], [13.4, 8.31, 1.32], [6.38, 7.47, 10.62], [7.05, 14.61, 9.48], [10.9, 3.51, 5.55], [6.38, 4.5, 1.71], [12.4, 11.18, 4.3]], "Te": [[10.06, 6.79, 12.61], [6.29, 2.16, 3.21], [0.61, 1.31, 3.37], [13.53, 8.4, 10.06], [2.11, 1.18, 0.19], [11.47, 5.4, 7.54], [12.93, 1.31, 13.94], [9.51, 10.36, 11.06], [9.87, 5.73, 1.71], [0.96, 11.71, 10.96], [6.51, 3.46, 10.85], [0.56, 9.65, 13.79], [7.85, 1.12, 7.16], [6.87, 8.95, 5.68], [7.94, 14.11, 13.24], [13.55, 4.2, 10.79], [7.51, 5.58, 7.27], [10.43, 13.32, 8.66], [5.21, 5.28, 4.54], [9.92, 2.06, 11.61], [12.47, 13.02, 12.15], [13.22, 4.22, 4.07], [9.98, 11.2, 0.27], [9.84, 9.03, 3.08], [2.84, 8.25, 10.61], [13.1, 13.42, 1.47], [9.3, 14.81, 2.27], [2.18, 3.14, 8.6], [7.63, 8.18, 14.8], [12.9, 1.38, 7.83], [3.67, 5.1, 1.09], [13.38, 6.09, 14.56], [1.59, 12.09, 1.5], [0.92, 11.39, 6.46], [4.25, 0.34, 13.56], [5.33, 12.12, 11.34], [4.56, 11.66, 4.54], [0.83, 0.72, 11.34], [1.18, 6.6, 3.95], [7.3, 2.76, 14.46]]}}, "density": {"method": "The volume that VASP's r²SCAN+rVV10 gave after the learned potential's quench.", "known_error": "It was about 4% under the measured density in 32 chalcogenide glasses and films.", "g_per_cm3": 5.71}, "thermal_conductivity": {"method": "Calculated by the harmonic theory of Allen and Feldman, in r²SCAN+rVV10 without spin, by our plane-wave PAW DFT code. That relaxed the cell's atoms again at its volume, to 0.003 eV/Å, and found its force constants by perturbation theory, at 300 eV and Γ. They were interpolated to 4×4×4 wavevectors, with the long-ranged forces of the Born charges. A mode's diffusivity sums its couplings to the others by the heat flux, and we gave that sum's delta function a Gaussian's standard deviation of 0.29 meV, which is four spacings of the lower half of the modes. The modes have Bose–Einstein statistics, and the structure is frozen at every temperature. Anharmonicity, the long free paths of sound waves, any electrons' heat and a film's interfaces are left out.", "known_error": "It usually reads low, and it failed its check on changes. For about 35 chalcogenide glasses and films at room temperature, it gave a median of about 0.75 of the measured value, and 0.6 to 1.15 for eight in ten. Most bulk selenides read about 0.7, as did Ge₂Sb₂Te₅, the best-measured film, while one laboratory's films and two Te-rich glasses mostly read high. It followed the changes among bulk Ge–Ga–Se glasses, but among like tellurides it did worse than assuming none. Other temperatures are unchecked, and many such glasses soften or crystallise below 600 K.", "cautions": ["Some of these results are doubtful; see the notes after them."], "at_300_k_w_per_m_k": 0.147, "along_x_y_and_z_at_300_k_w_per_m_k": [0.156, 0.132, 0.153], "by_temperature_w_per_m_k": {"100 K": 0.138, "150 K": 0.143, "200 K": 0.146, "250 K": 0.147, "300 K": 0.147, "400 K": 0.148, "500 K": 0.148, "600 K": 0.148}, "notes_on_the_results": {"cautions": ["In this cell, some interpolated modes away from Γ are imaginary, and are left out."]}}, "dielectric_response": {"method": "Perturbation theory in r²SCAN+rVV10 by our DFT code, on one shifted k-point, with the ions' part from the harmonic modes at Γ. One soft mode can dominate that part in a cell.", "known_error": "These weren't checked against measurements, and defect levels in a quenched cell's gap can inflate them. In 99 chalcogenide cells the electronic constant was a median 6% above that of a method in VASP, and the static one 9%. In this cell, the program warned that the k-points may be too few for this response.", "electronic_dielectric_constant": 21.6, "static_dielectric_constant": 38.7, "mean_born_charges_e": {"As": -0.13, "Sb": 2.31, "Te": -2.24}}, "notes_on_the_results": {"remarks": ["3 of the 6 melts showed Bragg peaks at first, and ended amorphous only when cooled again, faster."]}, "run_times": ["r²SCAN+rVV10 relaxation, perturbation theory with a field and Allen–Feldman sums in our DFT code (102 atoms): 3,232 s on 16 vCPUs (AMD EPYC)."]}